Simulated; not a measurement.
{"formula": "GdMgGa", "space_group": "P-62m", "property": "Bader charges", "method": {"name": "r²SCAN, with Bader's analysis of the density", "program": "our DFT code", "known_error": "In our tests on over 100 crystals, our DFT code's and VASP's mean charges of an element differed by 0.01 e in the median, and by about 0.3 e at most, in perchlorates, where our DFT code's match a calculation with all the electrons."}, "notes": ["Sites are numbered by element in the order of the structure's list, and are given only where an element's atoms differ by 0.05 e or more.", "A Bader charge is not an oxidation state: in a salt it's usually smaller, and in an alloy it also counts how the atoms share the space.", "Our own script averages the atoms' charges, and gives any maximum of the density on a bond between two like atoms of a non-metal or metalloid to those atoms.", "Electrons between the atoms, as in an electride, count as an atom's unless the density has a maximum there.", "The remaining notes are on the crystal's structure and ground state.", "A non-collinear magnetic order, of which none was calculated, may be lower.", "r²SCAN can choose the wrong magnetic order in a metal."], "caution": "The crystal's structure or ground state is in some doubt; see the notes after the results.", "values": {"mean_charges_e": {"Gd": 1.32, "Mg": 1.36, "Ga": -2.68}, "charges_of_unlike_sites_e": {"Ga1": -3.02, "Ga2": -2.51}, "mean_basin_volumes_Å3": {"Gd": 21.1, "Mg": 8.2, "Ga": 39.6}}, "structure": {"cell": {"a": 7.325, "c": 4.449}, "sites": [["Gd", "3f", 0.4244, 0, 0], ["Mg", "3g", 0.7569, 0, 0.5], ["Ga", "1a", 0, 0, 0], ["Ga", "2d", "1/3", "2/3", 0.5]], "relaxed_in": "r²SCAN", "starting_structure": "a calculated one from the Materials Project"}, "ground_state": {"method": "r²SCAN", "program": "our DFT code", "energy_above_hull_meV_per_atom": 0, "magnetic_order": "antiferromagnetic", "kind_of_order_is_decided_in_this_method": false}, "notes_on_the_results": {"notes": ["The remaining notes are on the crystal's structure and ground state.", "The magnetic order is undecided, since the lowest states are too close to rank with confidence.", "In its magnetic order, a distortion shifts atoms by up to 0.01 Å, which is averaged out in the structure that is given."]}, "run_times": {"this_property": ["Our DFT code, r²SCAN single point with Bader charges (18 atoms, 264 k-points, spin-polarised): 3.0 min on 16 vCPUs (AMD EPYC)."]}}